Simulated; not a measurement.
{"formula": "Bi6TiO8(PO4)2", "space_group": "C2", "property": "Seebeck coefficient against doping and temperature", "of": {"carriers": "electrons"}, "method": {"name": "Boltzmann equation at a constant relaxation time, on HSE06's bands with spin–orbit coupling, as our own script fitted them to its levels and r²SCAN's", "program": "The DFT code and BoltzTraP2 26.3.1", "known_error": "In our only tests with gaps over 1 eV in r²SCAN, on three oxides and TiCoSb, whose gaps reach 2.2 eV, it fell short of all 14 measured coefficients, typically by a third."}, "notes": ["BoltzTraP2 interpolated the bands from 394 k-points that symmetry leaves distinct, and misses further points near the edges by about 2 meV.", "Each mass is that of one parabolic band with as many electrons and the same conductivity or Seebeck coefficient.", "While one sign of carrier conducts, the coefficient depends on how the relaxation time changes with energy, and not on its length. The second set of values has scattering in proportion to the density of states, which in doped crystals missed measurements by more, nearly always falling short, and sometimes had the wrong sign.", "The highest power factor is sought among the dopings of 10¹⁷ to 10²¹ per cm³ that give the coefficient the carriers' own sign, and leave the Fermi level within 0.5 eV of the gap.", "Doping only moves the Fermi level in the static crystal's bands, which is crude at 10²¹ per cm³. Phonon drag and polarons are left out, and whether the crystal can be so doped or so heated isn't calculated."], "caution": "Some of these results are doubtful; see the notes after them.", "values": {"net_doping_per_cm3": [1e+18, 1e+19, 1e+20, 1e+21], "seebeck_coefficient_microvolt_per_K": {"300 K": [-486, -292, -120, -28], "600 K": [-579, -382, -194, -66], "900 K": [-640, -442, -250, -99]}, "seebeck_coefficient_with_scattering_by_density_of_states_microvolt_per_K": {"300 K": [-401, -216, -75, 36], "600 K": [-514, -318, -138, 13], "900 K": [-572, -375, -184, -15]}, "seebeck_coefficient_by_axis_microvolt_per_K": {"best conducting": {"300 K": [-484, -289, -119, -44], "600 K": [-586, -389, -204, -85], "900 K": [-654, -457, -266, -116]}, "second": {"300 K": [-491, -297, -123, 7], "600 K": [-574, -376, -183, -23], "900 K": [-620, -422, -226, -58]}, "third": {"300 K": [-460, -269, -95, -57], "600 K": [-554, -357, -171, -114], "900 K": [-645, -448, -264, -173]}}, "conductivity_over_relaxation_time_1e18_per_ohm_m_s": {"300 K": [0.043, 0.42, 3.6, 19], "600 K": [0.033, 0.33, 3.1, 18], "900 K": [0.026, 0.26, 2.4, 16]}, "conductivity_over_relaxation_time_by_axis_1e18_per_ohm_m_s": {"best conducting": {"300 K": [0.069, 0.67, 5.6, 38], "600 K": [0.053, 0.53, 4.9, 35], "900 K": [0.044, 0.43, 4.1, 31]}, "second": {"300 K": [0.056, 0.55, 4.9, 18], "600 K": [0.044, 0.43, 4.0, 17], "900 K": [0.032, 0.32, 2.9, 15]}, "third": {"300 K": [0.005, 0.047, 0.36, 1.4], "600 K": [0.0031, 0.031, 0.26, 1.4], "900 K": [0.0023, 0.022, 0.21, 1.5]}}, "fermi_level_above_the_conduction_band_bottom_eV": {"300 K": [-0.08, -0.02, 0.07, 0.29], "600 K": [-0.22, -0.1, 0.03, 0.26], "900 K": [-0.4, -0.22, -0.03, 0.22]}, "conductivity_mass_in_electron_masses": {"300 K": [0.65, 0.67, 0.77, 1.5], "600 K": [0.84, 0.85, 0.92, 1.6], "900 K": [1.1, 1.1, 1.2, 1.8]}, "seebeck_mass_in_electron_masses": {"300 K": [0.94, 0.95, 0.97, 0.95], "600 K": [0.97, 0.98, 0.98, 1.1], "900 K": [1.0, 1.0, 1.1, 1.2]}, "highest_power_factor_over_relaxation_time_1e10_W_per_m_K2_s": {"300 K": 5.5, "600 K": 12, "900 K": 18}, "doping_at_that_power_factor_per_cm3": {"300 K": 6e+19, "600 K": 2e+20, "900 K": 3e+20}, "seebeck_coefficient_at_that_power_factor_microvolt_per_K": {"300 K": -153, "600 K": -163, "900 K": -164}, "gap_of_these_bands_eV": 3.77}, "structure": {"cell": {"a": 15.32, "b": 5.401, "c": 11.311, "beta": 132.47}, "sites": [["Bi", "4c", 0.0108, 0, 0.6779], ["Bi", "4c", 0.161, 0.4523, 0.9857], ["Bi", "4c", 0.1615, 0.4982, 0.6524], ["Ti", "2a", 0, 0.0185, 0], ["P", "4c", 0.1421, 0.5344, 0.2712], ["O", "2b", 0, 0.254, 0.5], ["O", "2b", 0, 0.7428, 0.5], ["O", "4c", 0.0671, 0.5187, 0.3156], ["O", "4c", 0.0878, 0.0715, 0.9439], ["O", "4c", 0.1017, 0.7726, 0.1633], ["O", "4c", 0.1143, 0.3101, 0.1638], ["O", "4c", 0.1681, 0.2652, 0.8178], ["O", "4c", 0.1725, 0.7612, 0.8224], ["O", "4c", 0.2253, 0.0567, 0.5912]], "relaxed_in": "r²SCAN", "starting_structure": "a calculated one from the Materials Project"}, "ground_state": {"method": "r²SCAN", "program": "dft", "energy_above_hull_meV_per_atom": 0, "magnetic_order": "none"}, "notes_on_the_results": {"notes": ["The bands are r²SCAN's, corrected by a fit to HSE06's own levels at 60 k-points. Near the edges the fit misses a point that is left out of it by about 20 meV, on average.", "The bands have a gap of 3.77 eV, against a gap of 2.99 eV in r²SCAN with spin–orbit coupling.", "Within 0.3 eV of their bottom, the conduction bands have minima at a point near k = (0.22, 0, −0.07) (2 valleys, in one spin–orbit branch), at Γ (one valley, in one spin–orbit branch, 0.03 eV higher) and at the zone-boundary point k = (1, 0, −0.5) (one valley, in one spin–orbit branch, 0.03 eV higher). Here k is in the reciprocal axes of the conventional cell. Near the conduction band's bottom the fit misses one of HSE06's own levels by 41 meV, so a valley there may be only the fit's, and the electrons' masses and coefficients may be well off. Valleys with a barrier of under 15 meV between them count as one. Where the coupling parts the spins, a valley that is named for a point may lie beside it.", "The values without an axis are for grains of all orientations side by side. In so low a symmetry the axes are the conductivity's principal ones, which are found anew at each doping and temperature. It can conduct under 5% as well along the third as it does at best, so the coefficient there is of little use.", "The remaining notes are on the crystal's structure and ground state.", "Without spin–orbit coupling, a wide gap in r²SCAN of an oxide of Bi is typically within about 10% of the measured edge of absorption."]}, "run_times": {"this_property": ["r²SCAN+SOC single point with band energies, 11 runs (25 atoms, 24 k-points): from 16 s (bands at 6 k-points) to 2.4 min (bands at 59 k-points) on 16 vCPUs, summing to 16 min.", "Gaussian-process model of a hybrid's correction to the bands, 5 runs: 2 to 7 s each on 4 vCPUs (AMD EPYC), summing to 21 s.", "HSE06+SOC single point with band energies, 8 runs (25 atoms, 12 k-points, light settings): from 2.0 min (bands at 6 k-points) to 6.1 min (bands at 9 k-points) on 32 vCPUs (Intel Xeon), summing to 34 min.", "BoltzTraP2, band interpolation and Boltzmann transport (25 atoms, 38 bands, 394 irreducible k-points): 30 s on 4 vCPUs (AMD EPYC).", "BoltzTraP2, band interpolation and search for valleys (25 atoms, 38 bands, 394 irreducible k-points): 16 s on 4 vCPUs (AMD EPYC).", "Together these used 23 vCPU-hours."]}}